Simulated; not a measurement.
{"formula": "Na3FeSe3", "space_group": "P2_1/c", "property": "band gap and magnetic moments under pressure", "method": {"name": "r²SCAN, from cells of slightly less and more volume with the shape and atoms relaxed, at 0 K", "program": "dft", "known_error": "In our tests of r²SCAN on nine mostly stiff crystals without moments, the gap's dE/d ln V was on average 1.0 eV from the measured one and its dE/dP 7 meV per GPa, though a soft crystal's error per GPa can be many times that, and those tests say nothing of a magnet's slopes."}, "notes": ["The remaining notes are on the crystal's structure and ground state.", "r²SCAN can choose the wrong magnetic order, or give one to a crystal that really has none."], "caution": "Some of these results are doubtful; see the notes after them.", "values": {"gap_slope_with_pressure_meV_per_GPa": -38.8, "gap_slope_with_log_volume_eV": 0.95, "least_direct_gap_slope_with_log_volume_eV": 0.75, "log_moment_slope_with_log_volume": 0.05, "hydrostatic_bulk_modulus_GPa": 24.5}, "structure": {"cell": {"a": 7.423, "b": 7.15, "c": 14.949, "beta": 119.47}, "sites": [["Na", "4e", 0.005, 0.0116, 0.2777], ["Na", "4e", 0.3803, 0.0114, 0.5952], ["Na", "4e", 0.4457, 0.5106, 0.6114], ["Fe", "4e", 0.0002, 0.6312, 0.4224], ["Se", "4e", 0.0099, 0.206, 0.9254], ["Se", "4e", 0.3009, 0.2299, 0.228], ["Se", "4e", 0.301, 0.7494, 0.4256]], "relaxed_in": "r²SCAN", "starting_structure": "a measured one from the Crystallography Open Database"}, "ground_state": {"method": "r²SCAN", "program": "dft", "energy_above_hull_meV_per_atom": 0, "band_gap_eV": 1.38, "magnetic_order": "antiferromagnetic"}, "notes_on_the_results": {"notes": ["With 2% less and more volume (steps of 0.02 in ln V), and the shape and atoms relaxed, in the same magnetic order, the pressure changes by +0.51 and −0.47 GPa, which is a bulk modulus of 24.5 GPa. Each 1% of volume changes a by 0.37%, b by 0.37% and c by 0.23%, and the angles too.", "The r²SCAN gap changes by −19 meV when squeezed and by +19 meV when stretched, so dE/d ln V is 0.95 eV and dE/dP is −38.8 meV per GPa.", "The least direct gap changes by −15 meV when squeezed and by +15 meV when stretched, so its dE/d ln V is 0.75 eV and its dE/dP is −30.6 meV per GPa.", "The integral of the spin density's size, which is 0.63 μB per atom, changes by −0.10% when squeezed and by +0.09% when stretched, so d ln m/d ln V is 0.05.", "A slope of under 1 eV in the volume is within the method's error, so even its sign is unsure.", "The remaining notes are on the crystal's structure and ground state.", "Without a U, the gap in r²SCAN of a compound with moments on an open d shell can be several times too narrow."]}, "run_times": {"this_property": ["r²SCAN relaxation in a fixed cell, 7 runs (28 atoms, 60 k-points, spin-polarised): from 58 s (1 step) to 2.4 min (3 steps) on 16 vCPUs, summing to 13 min.", "r²SCAN single point with band energies, 3 runs (28 atoms, 60 k-points, bands at 41 k-points, spin-polarised): 63 s to 1.8 min each on 16 vCPUs, summing to 4.1 min.", "Together these used 4.6 vCPU-hours."]}}